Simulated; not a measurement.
{"formula": "Y5RuPd2", "space_group": "Pbam", "property": "Bader charges", "method": {"name": "r²SCAN, with Bader's analysis of the density", "program": "our DFT code", "known_error": "In our tests on over 100 crystals, our DFT code's and VASP's mean charges of an element differed by 0.01 e in the median, and by about 0.3 e at most, in perchlorates, where our DFT code's match a calculation with all the electrons."}, "notes": ["Sites are numbered by element in the order of the structure's list, and are given only where an element's atoms differ by 0.05 e or more.", "A Bader charge is not an oxidation state: in a salt it's usually smaller, and in an alloy it also counts how the atoms share the space.", "Our own script averages the atoms' charges, and gives any maximum of the density on a bond between two like atoms of a non-metal or metalloid to those atoms.", "Electrons between the atoms, as in an electride, count as an atom's unless the density has a maximum there."], "structure": {"cell": {"a": 7.814, "b": 11.911, "c": 4.251}, "sites": [["Y", "2a", 0, 0, 0], ["Y", "4g", 0.1602, 0.301, 0], ["Y", "4h", 0.1778, 0.586, 0.5], ["Ru", "2c", 0, 0.5, 0], ["Pd", "4h", 0.0489, 0.8307, 0.5]], "relaxed_in": "r²SCAN", "starting_structure": "a calculated one from the Alexandria database"}, "values": {"mean_charges_e": {"Y": 1.44, "Ru": -2.78, "Pd": -2.21}, "charges_of_unlike_sites_e": {"Y1": 1.38, "Y2": 1.52, "Y3": 1.39}, "mean_basin_volumes_Å3": {"Y": 18.1, "Ru": 36.9, "Pd": 35.3}}, "ground_state": {"method": "r²SCAN", "program": "our DFT code", "energy_above_hull_meV_per_atom": 29, "magnetic_order": "none"}, "run_times": {"this_property": ["Our DFT code, r²SCAN single point with Bader charges (16 atoms, 240 k-points): 27 s on 16 vCPUs (Intel Xeon)."]}}